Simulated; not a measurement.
{"formula": "CuIn0.5Rh0.5O2", "space_group": "R-3m", "property": "random alloy", "of": {"alloy": "CuIn1-xRhxO2", "x": 0.5}, "method": {"name": "r²SCAN on a special quasirandom cell of 120 atoms, at 0 K and without the entropy of mixing; the gap is HSE06's without spin–orbit coupling, self-consistent on one k-point, plus what a dense mesh adds in the end members, and with degenerate band edges averaged", "program": "The DFT code, and icet 4.0 for the arrangement", "known_error": "In our tests on 13 compounds of Ru, Rh or Os without moments, to which it gave under 2.3 eV, HSE06's gap was always wider than the measured one, by 0.35 eV on average; in 15 alloys, mostly of tetrahedral semiconductors, its bowing was 0.2 eV off on average."}, "notes": ["The distances are means over each shared site's 6 nearest atoms.", "r²SCAN binds monovalent Cu in oxides too weakly against divalent Cu and the metal, by about 0.1 eV for each Cu atom in our test against measurement. So it makes Cu₂O unstable against CuO and Cu, though the real one is stable.", "Coordinates of k are in the reciprocal axes of the conventional cell."], "values": {"band_gap_eV": 2.47, "band_gap_with_spin_orbit_eV": 2.46, "gap_type": "indirect", "valence_top_at": "near k = (0.28, 0.37, 0.87)", "conduction_bottom_at": "Γ", "bowing_at_this_x_eV": 1.06, "end_members_gaps_in_this_structure_eV": {"CuInO2": 1.69, "CuRhO2": 2.25}, "mixing_energy_meV_per_atom": 4.2, "interaction_parameter_eV_per_shared_site": 0.067, "formation_energy_eV_per_atom": -1.061, "density_g_per_cm3": 6.71, "volume_Å3_per_atom": 12.65, "volume_above_vegards_law_percent": -0.1, "mean_nearest_neighbour_distances_Å": {"In–O": 2.17, "Rh–O": 2.06}}, "structure": {"cell": {"a": 3.197, "c": 17.143}, "sites": [["Cu", "3a", 0, 0, 0], [{"In": 0.5, "Rh": 0.5}, "3b", 0, 0, 0.5], ["O", "6c", 0, 0, 0.1064]], "relaxed_in": "r²SCAN", "starting_structure": "one between the relaxed CuInO2 and CuRhO2, both begun in the structure of CuInO2, which is a measured one from the Crystallography Open Database"}, "ground_state": {"method": "r²SCAN", "program": "dft", "energy_above_hull_meV_per_atom": 15}, "notes_on_the_results": {"notes": ["The bowing is of the gap from near k = (0.28, 0.37, 0.87) to Γ, which is 1.69 eV in CuInO2 and 3.79 in CuRhO2.", "Among measured and predicted phases the hull is of CuRhO2 (R-3m), In2O3 (Ia-3), CuO (C2/c) and Cu, and lies 11 meV per atom below the end members in this structure, from which the mixing energy is taken.", "The structure is the supercell's average, in CuInO2's symmetry, and the atoms lie up to 0.24 Å from its sites. A learned potential took the relaxation's first steps, and DFT finished it.", "The formation energy is relative to fcc Cu, tetragonal In, fcc Rh and O₂ molecules."]}, "run_times": {"this_property": ["r²SCAN single point, 4 runs: from 3 s (4 atoms, 256 k-points, light settings) to 5 s (8 atoms, 128 k-points, spin-polarised, light settings) on 4 vCPUs, summing to 16 s.", "r²SCAN relaxation (4 atoms, 432 k-points, 5 steps): 4 s on 4 vCPUs (AMD EPYC 9R45).", "r²SCAN single point with band energies, 2 runs (4 atoms, 500 k-points): 6 s (bands at 27 k-points) and 9 s (bands at 214 k-points) on 4 vCPUs (Intel Xeon).", "The learned potential PET-MAD, first guess at the structure, which DFT may not use (4 atoms): 11 s on 4 vCPUs (Intel Xeon).", "r²SCAN single point, 8 runs: from 4 s (4 atoms, 200 k-points, light settings) to 9 s (4 atoms, 240 k-points) on 4 vCPUs (AMD EPYC), summing to 53 s.", "r²SCAN relaxation, 3 runs (4 atoms): from 5 s (256 k-points, 2 steps) to 7 s (196 k-points, 6 steps) on 4 vCPUs (AMD EPYC), summing to 18 s.", "r²SCAN relaxation (120 atoms, 2×2×2 k-mesh, 4 steps): 1.9 min on 16 vCPUs (AMD EPYC).", "r²SCAN single point with band energies, 5 runs (4 atoms): from 5 s (256 k-points, bands at 24 k-points) to 7 s (256 k-points, bands at 152 k-points) on 4 vCPUs (AMD EPYC), summing to 29 s.", "r²SCAN single point with band energies (120 atoms, 1 k-point, bands at 10 k-points): 61 s on 16 vCPUs (AMD EPYC).", "The learned potential PET-MAD, relaxations of the shaken end members, with the choice of their supercell (120 atoms): 42 s on 4 vCPUs (Intel Xeon).", "HSE06 single point with band energies, 4 runs (4 atoms, bands at 5 k-points): from 9 s (30 k-points) to 14 s (432 k-points) on 16 vCPUs (AMD EPYC), summing to 45 s.", "icet and the learned potential PET-MAD, search for a special quasirandom structure, and its relaxation to start DFT from (120 atoms): 59 s on 4 vCPUs (Intel Xeon).", "r²SCAN+SOC single point with band energies, 2 runs (4 atoms, 30 k-points, bands at 5 k-points): 8 to 9 s each on 4 vCPUs (AMD EPYC).", "HSE06 single point with unfolded bands (120 atoms, 1 k-point, bands at 3 k-points): 54 min on 16 vCPUs (AMD EPYC).", "Together these used 16 vCPU-hours.", "Its runs, timed or not, include those on its pure end members."]}}